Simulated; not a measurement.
{"formula": "PtSb2", "space_group": "Pa-3", "property": "relaxed structure and ground state", "method": {"name": "LAK", "program": "VASP 6.6.1", "in_general": "The crystal is relaxed with density functional theory in VASP, a plane-wave PAW code, using LAK, a meta-GGA functional, with spin. DFT starts from a learned potential's guess (PET-MAD or PET-OMat) where that lies near the starting structure, and from the starting structure too where the guess goes far. A few collinear magnetic orders are tried wherever a moment survives, and the relaxation keeps the starting symmetry unless such an order lowers it. All this is at 0 K, for perfectly ordered crystals, without zero-point energy, spin–orbit coupling, a Hubbard U or long-range dispersion forces. VASP gives the energies, forces and stresses, and our own optimiser moves the atoms and the cell, with the stress corrected for the finite cutoff."}, "values": {"volume_Å3_per_atom": 24.26, "density_g_per_cm3": 10.01, "formation_energy_eV_per_atom": -0.472, "band_gap_eV": 0.0, "magnetic_order": "none"}, "structure": {"cell": {"a": 6.628}, "sites": [["Pt", "4a", 0, 0, 0], ["Sb", "8c", 0.3759, 0.3759, 0.3759]], "relaxed_in": "LAK", "starting_structure": "a measured one from the Crystallography Open Database", "before_relaxation": {"space_group": "Pa-3", "cell": {"a": 6.442}, "sites": [["Pt", "4a", 0, 0, 0], ["Sb", "8c", 0.3753, 0.3753, 0.3753]]}}, "measured": ["Measured at an unlisted temperature: a = 6.442 Å (Zeitschrift für anorganische und allgemeine Chemie, 1994; COD 9012348). The relaxed volume is 8.9% larger. In the measured cell, the relaxed fractional coordinates put every atom within 0.01 Å of its measured place."], "notes_on_the_results": {"notes": ["Relaxed PtSb₂: space group Pa-3, 12 atoms in the primitive cell, 24.26 Å³ per atom, 10.01 g/cm³", "Neighbours: Pt has 6 Sb at 2.75 Å [octahedron, angles 85 to 95°]. Sb has 3 Pt at 2.75 Å and 1 Sb at 2.85 Å.", "Formation energy: −0.472 eV per atom, from fcc Pt (space group Fm-3m, ferromagnetic in LAK, unlike the real metal) and rhombohedral Sb (space group R-3m).", "Magnetism: no moments. No lower state came from starting with parallel spins.", "Band gap (LAK): none, as the valence and conduction bands overlap, by at least 0.16 eV. The density of states at the Fermi level, averaged over about 0.1 eV, is 0.06 per eV per atom."]}, "run_times": {"this_calculation": ["VASP, LAK single point, 3 runs (12 atoms, light settings): from 4.2 min (3×3×3 k-mesh, spin-polarised) to 14 min (5×5×5 k-mesh, spin-polarised) on 4 vCPUs (AMD EPYC), summing to 27 min.", "VASP, LAK single point (12 atoms, 250 k-points): 3.2 min on 16 vCPUs (AMD EPYC).", "The learned potential PET-OMat, finite-difference Hessian to precondition DFT's relaxation, 2 runs (12 atoms): 7 to 9 s each on 4 vCPUs (AMD EPYC).", "VASP, LAK relaxation (12 atoms, 32 k-points, 4 steps): 14 min on 4 vCPUs (AMD EPYC).", "VASP, LAK relaxation (12 atoms, 5×5×5 k-mesh, 3 steps): 5.7 min on 16 vCPUs (AMD EPYC).", "VASP, LAK single point with band energies (12 atoms, 250 k-points, bands at 194 k-points): 23 min on 16 vCPUs (AMD EPYC).", "Together these used 11 vCPU-hours."]}}